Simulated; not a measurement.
{"formula": "Li3BO3", "space_group": "P2_1/c", "property": "the electronic and static permittivities, Born charges and optical vibrations at Γ", "method": {"name": "the dielectric response, starting from the crystal as relaxed in PBEsol", "program": "our DFT code", "run_in": "PBEsol", "as_run": ["Our DFT code calculated the response to a field and the vibrations at Γ by perturbation theory in PBEsol, for the relaxed crystal."], "by_quantity": ["birefringence: PBEsol, of the electrons alone, at long wavelengths; in size", "refractive index: PBEsol, of the electrons alone, at long wavelengths"], "in_general": "Perturbation theory gives the electronic permittivity and, except in most magnets, the Born charges. Where it can't take the ground state's functional, another stands in. Harmonic vibrations give the ions' part. Against measurements, r²SCAN's electronic permittivity was typically 5% off (HSE06's 2%), at worst 31% high or 66% low, and the top frequency 3%. Across 120 crystals, r²SCAN's static permittivity was typically 4% off below 20, and 21% above. Our DFT code gives the electrons' response and force constants. A repeat uses VASP. Our own scripts take slopes where runs give only forces or Berry phases, impose symmetry and sum rules, find the modes, and apply Gonze and Lee's formulas."}, "notes": ["Our DFT code calculated the response to a field and the vibrations at Γ by perturbation theory in PBEsol, for the relaxed crystal."], "structure": {"cell": {"a": 3.243, "b": 9.157, "c": 8.281, "beta": 100.97}, "sites": [["Li", "4e", 0.0065, 0.2329, 0.4815], ["Li", "4e", 0.2237, 0.0229, 0.8873], ["Li", "4e", 0.4086, 0.5734, 0.8675], ["B", "4e", 0.3016, 0.1859, 0.2454], ["O", "4e", 0.1345, 0.1736, 0.7211], ["O", "4e", 0.2727, 0.0933, 0.111], ["O", "4e", 0.4721, 0.1371, 0.4014]], "relaxed_in": "PBEsol", "starting_structure": "a measured one from the Crystallography Open Database"}, "values": {"electronic_permittivity": 2.69, "static_permittivity": 7.0, "refractive_index": 1.64, "birefringence": 0.077, "lowest_optical_vibration_at_Γ_in_cm⁻¹": 116, "highest_vibration_at_Γ_without_the_longitudinal_shift_in_cm⁻¹": 1363, "highest_vibration_at_Γ_with_the_longitudinal_shift_in_cm⁻¹": 1381}, "notes_on_the_results": {"notes": ["Electronic permittivity ε∞, with the ions held: 2.70 along b, and from 2.56 to 2.81 in the plane of a and c, with a mean of 2.69. Well below the gap and above the vibrations, the mean gives a refractive index of 1.640, and the birefringence is 0.077.", "Born charges in e, as means over directions, with their range over an element's sites: Li +0.99 to +1.05, B +1.86, O −1.65 to −1.62.", "Static permittivity, with the ions free and the cell held: 6.47 along b, and from 5.58 to 9.03 in the plane of a and c, with a mean of 7.03. Of the 4.34 that the ions add to the mean, 0.55 comes from the vibration at 383 cm⁻¹ (kinetic energy 82% Li and 15% O), 0.53 from that at 197 cm⁻¹ (58% O and 41% Li) and 0.41 from that at 473 cm⁻¹ (83% Li and 16% O). The polar vibrations' mean frequency, weighted by what each adds and taken over inverse squares, is 332 cm⁻¹. That leaves out those under 197 cm⁻¹, which together add only 0.08.", "Optical vibrations at Γ, without the longitudinal shift, run from 116 to 1363 cm⁻¹, and number 81. The lowest one's kinetic energy is 67% O, 23% Li and 11% B, and the highest one's 71% B and 28% O. With the field that a long polar wave brings, the highest frequency in any direction is 1381 cm⁻¹."]}, "run_times": {"this_calculation": ["Our DFT code, PBEsol DFPT Γ-point phonons, permittivity and Born charges with their ground state (28 atoms, 48 k-points, 48-point k-mesh for the density and further k-points of its own for the field's response): 32 s on 16 vCPUs (AMD EPYC)."]}}